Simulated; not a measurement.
{"formula": "Cs3Sr2NpSe6", "space_group": "C2/m", "property": "Mössbauer parameters", "of": {"nucleus": "237Np"}, "method": {"name": "r²SCAN+rVV10", "program": "dft", "known_error": "In our tests its isomer shifts missed 6 measured ones by 6 mm/s on average, of a range of 92."}, "notes": ["The parameters are for atoms at rest. They are calculated with harder PAW data than usual. Velocities are for the γ ray of 59.54 keV. The coupling is eQVzz, for the ground level's tabulated quadrupole moment Q of +3886 mb (Stone, IAEA, INDC(NDS)-0833, 2021).", "The isomer shift is against NpAl₂, from the density at the nucleus by a straight line that is fitted to the measured shifts of 6 sites. So few sites, of which only one is in a metal, make the known error itself unsure. The one of Np(VI) was missed by 16 mm/s when it was left out of the fit. We haven't compared this nucleus's calculated couplings with measured ones.", "Spin–orbit coupling is left out, which can move the gradients at and beside Np. In our tests it moved some heavy elements' by next to nothing, and Bi's in Bi₂Se₃ by over half.", "The gradients are those of the magnetic state, whose order, uneven filling of the orbitals or slight distortion can give a site a gradient or an asymmetry that the structure's symmetry forbids.", "The remaining notes are on the crystal's structure and ground state.", "A partly filled 5f shell has several states in r²SCAN, and a calculation can end in one that is up to 0.1 eV per atom above the lowest, with another gap and another ranking of the magnetic orders.", "The ground state's moments on neptunium are the spins alone, without the orbital moments that spin–orbit coupling brings. The real moments on neptunium, and their order, may be quite different, or they may vanish.", "r²SCAN puts the filled 5f levels of neptunium too high and the empty ones too low, so the real gap may be much wider than r²SCAN's.", "With spin–orbit coupling a gap in r²SCAN+rVV10 is usually too narrow, so it needn't be nearer the real one than the gap without.", "r²SCAN+rVV10 can choose the wrong magnetic order, or give one to a crystal that really has none."], "caution": "The crystal's structure or ground state is in some doubt; see the notes after the results.", "structure": {"cell": {"a": 7.628, "b": 13.169, "c": 8.674, "beta": 106.89}, "sites": [["Cs", "2a", 0, 0, 0], ["Cs", "4g", 0, 0.3231, 0], ["Sr", "4h", 0, 0.1655, 0.5], ["Np", "2d", 0, 0.5, 0.5], ["Se", "4i", 0.2663, 0, 0.6964], ["Se", "8j", 0.2137, 0.3496, 0.6907]], "relaxed_in": "r²SCAN+rVV10", "starting_structure": "a calculated one from the Alexandria database"}, "values": {"sites": {"Np": {"isomer_shift_mm_per_s": -13, "quadrupole_coupling_mm_per_s": null}}}, "ground_state": {"method": "r²SCAN+rVV10", "program": "dft", "energy_above_hull_meV_per_atom": 37, "magnetic_order": "antiferromagnetic"}, "notes_on_the_results": {"notes": ["At Np the calculation gives a quadrupole coupling eQVzz of +12.51 mm/s, from Vzz = +6.39 at 57° to its shortest bond (to Se) and η = 0.33, with Vzz in 10²¹ V/m².", "No quadrupole coupling is given as a value, since the f shell may be partly filled, and this calculation can't be relied on for which of its orbitals are filled.", "No hyperfine field is given, since at Np it usually comes mostly from the 5f electrons' orbital moment, which needs spin–orbit coupling.", "The remaining notes are on the crystal's structure and ground state.", "The ground state's band edges weren't searched for again with spin–orbit coupling, so its gap with that may be too wide."]}, "run_times": {"this_property": ["r²SCAN+rVV10 single point with electric field gradients (24 atoms, 60 k-points, spin-polarised, 800 eV cutoff): 7.6 min on 16 vCPUs (AMD EPYC)."]}}